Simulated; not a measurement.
{"formula": "Mg2TiGeN4", "space_group": "Pmn2_1", "property": "Seebeck coefficient against doping and temperature", "of": {"carriers": "electrons"}, "method": {"name": "Boltzmann equation at a constant relaxation time, on HSE06's bands with spin–orbit coupling, as our own script fitted them to its levels and r²SCAN's", "program": "The DFT code and BoltzTraP2 26.3.1", "known_error": "In our only tests with gaps over 1 eV in r²SCAN, on three oxides and TiCoSb, whose gaps reach 2.2 eV, it fell short of all 14 measured coefficients, typically by a third."}, "notes": ["BoltzTraP2 interpolated the bands from 191 k-points that symmetry leaves distinct, and misses further points near the edges by about 2 meV.", "Each mass is that of one parabolic band with as many electrons and the same conductivity or Seebeck coefficient.", "The values without an axis are for grains of all orientations side by side.", "While one sign of carrier conducts, the coefficient depends on how the relaxation time changes with energy, and not on its length. The second set of values has scattering in proportion to the density of states, which in doped crystals missed measurements by more, nearly always falling short, and sometimes had the wrong sign.", "The highest power factor is sought among the dopings of 10¹⁷ to 10²¹ per cm³ that give the coefficient the carriers' own sign, and leave the Fermi level within 0.5 eV of the gap.", "Doping only moves the Fermi level in the static crystal's bands, which is crude at 10²¹ per cm³. Phonon drag and polarons are left out, and whether the crystal can be so doped or so heated isn't calculated.", "The remaining notes are on the crystal's structure and ground state.", "The gap in r²SCAN is typically 20 to 30% too narrow, by our tests."], "values": {"net_doping_per_cm3": [1e+18, 1e+19, 1e+20, 1e+21], "seebeck_coefficient_microvolt_per_K": {"300 K": [-545, -348, -160, -44], "600 K": [-631, -433, -240, -90], "900 K": [-689, -491, -296, -130]}, "seebeck_coefficient_with_scattering_by_density_of_states_microvolt_per_K": {"300 K": [-504, -308, -126, -7], "600 K": [-581, -383, -190, -29], "900 K": [-627, -428, -232, -57]}, "seebeck_coefficient_by_axis_microvolt_per_K": {"a": {"300 K": [-540, -343, -156, -42], "600 K": [-626, -428, -236, -94], "900 K": [-690, -492, -298, -141]}, "b": {"300 K": [-572, -374, -179, -48], "600 K": [-650, -452, -256, -83], "900 K": [-695, -496, -300, -116]}, "c": {"300 K": [-543, -346, -159, -44], "600 K": [-630, -432, -239, -86], "900 K": [-684, -486, -291, -119]}}, "conductivity_over_relaxation_time_1e18_per_ohm_m_s": {"300 K": [0.023, 0.23, 2.3, 18], "600 K": [0.021, 0.21, 2.1, 17], "900 K": [0.019, 0.19, 1.9, 16]}, "conductivity_over_relaxation_time_by_axis_1e18_per_ohm_m_s": {"a": {"300 K": [0.038, 0.38, 3.7, 27], "600 K": [0.034, 0.34, 3.3, 26], "900 K": [0.03, 0.3, 2.9, 25]}, "b": {"300 K": [0.0093, 0.094, 1.0, 11], "600 K": [0.01, 0.1, 1.1, 9.9], "900 K": [0.0098, 0.098, 0.98, 8.5]}, "c": {"300 K": [0.022, 0.22, 2.1, 17], "600 K": [0.02, 0.2, 1.9, 16], "900 K": [0.018, 0.17, 1.7, 14]}}, "fermi_level_above_the_conduction_band_bottom_eV": {"300 K": [-0.1, -0.04, 0.04, 0.22], "600 K": [-0.26, -0.14, -0.01, 0.2], "900 K": [-0.44, -0.26, -0.07, 0.17]}, "conductivity_mass_in_electron_masses": {"300 K": [1.2, 1.2, 1.2, 1.5], "600 K": [1.3, 1.3, 1.3, 1.6], "900 K": [1.5, 1.5, 1.5, 1.8]}, "seebeck_mass_in_electron_masses": {"300 K": [1.5, 1.5, 1.5, 1.5], "600 K": [1.5, 1.5, 1.4, 1.6], "900 K": [1.5, 1.5, 1.5, 1.7]}, "highest_power_factor_over_relaxation_time_1e10_W_per_m_K2_s": {"300 K": 5.9, "600 K": 15, "900 K": 27}, "doping_at_that_power_factor_per_cm3": {"300 K": 1e+20, "600 K": 4e+20, "900 K": 9e+20}, "seebeck_coefficient_at_that_power_factor_microvolt_per_K": {"300 K": -146, "600 K": -143, "900 K": -136}, "gap_of_these_bands_eV": 3.98}, "structure": {"cell": {"a": 6.505, "b": 5.762, "c": 5.15}, "sites": [["Mg", "4b", 0.2491, 0.1693, 0], ["Ti", "2a", 0, 0.3417, 0.4941], ["Ge", "2a", 0, 0.6644, 0.991], ["N", "2a", 0, 0.3636, 0.1252], ["N", "2a", 0, 0.6479, 0.6289], ["N", "4b", 0.2439, 0.8161, 0.0894]], "relaxed_in": "r²SCAN", "starting_structure": "a calculated one from the Alexandria database"}, "ground_state": {"method": "r²SCAN", "program": "dft", "energy_above_hull_meV_per_atom": 80, "magnetic_order": "none"}, "notes_on_the_results": {"notes": ["The bands are r²SCAN's, corrected by a fit to HSE06's own levels at 40 k-points. Near the edges the fit misses a point that is left out of it by about 8 meV, on average.", "The bands have a gap of 3.98 eV, against a gap of 3.07 eV in r²SCAN with spin–orbit coupling.", "Within 0.3 eV of their bottom, the conduction bands have minima at the zone-boundary point k = (0, 0.5, 0) (one valley). Here k is in the reciprocal axes of the conventional cell. Valleys with a barrier of under 15 meV between them count as one."]}, "run_times": {"this_property": ["r²SCAN+SOC single point with band energies, 7 runs (16 atoms, 48 k-points): from 15 s (bands at 10 k-points) to 43 s (bands at 57 k-points) on 16 vCPUs (Intel Xeon), summing to 3.1 min.", "Gaussian-process model of a hybrid's correction to the bands, 3 runs: 1 to 2 s each on 4 vCPUs (AMD EPYC), summing to 4 s.", "HSE06+SOC single point with band energies, 2 runs (16 atoms, 24 k-points, light settings): 3.4 min (bands at 12 k-points) and 4.0 min (bands at 18 k-points) on 16 vCPUs (Intel Xeon).", "BoltzTraP2, band interpolation and Boltzmann transport (16 atoms, 24 bands, 191 irreducible k-points): 6 s on 4 vCPUs (AMD EPYC).", "BoltzTraP2, band interpolation and search for valleys (16 atoms, 24 bands, 191 irreducible k-points): 2 s on 4 vCPUs (AMD EPYC).", "Together these used 2.8 vCPU-hours."]}}